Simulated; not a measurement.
{"conductor": "Rh (fcc)", "grain_boundary": "asymmetric 52.2° boundary (3 -4 0)/(2 -11 10) (Σ75)", "guest": "O", "series": ["One O atom in each repeat of the asymmetric 52.2° boundary (3 -4 0)/(2 -11 10) (Σ75) of Rh (fcc)"], "method_of_the_energies": "Plane-wave PAW DFT in our DFT code, at 0 K, without vibrations or spin–orbit coupling. The periodic cell has 236 atoms, and two boundaries about 15 Å apart, which an inversion makes alike. r²SCAN relaxed its atoms (to 0.015 eV/Å, on a coarser mesh, and without the program's test for saddles) and its third vector. The energies are single points on a mesh of 20 k-points in the whole zone, in a single layer along the normal, with a Gaussian smearing of 0.15 eV extrapolated to none, and with the search for lower electronic states on. Those in PBEsol and RPBE are on r²SCAN's structures, scaled evenly to each method's own bulk volume. The plane waves fade out smoothly around 540 eV in r²SCAN, 510 eV in PBEsol and 510 eV in RPBE. The segregation energy is the cost of moving the guest to the boundary from the perfect crystal, so a negative one favours the boundary. In the perfect crystal the guest has the lowest of 3 forms that r²SCAN relaxed, in holes that a learned potential proposed or in an atom's place. That cell is fixed, and has 144 sites and 72 k-points. Any of the host's atoms that are gained or lost count at the bulk's energy. The clean boundary has the same cutoffs and k-points.", "method_of_the_resistance": "Landauer transmission at zero bias between two semi-infinite perfect crystals, from plane-wave PAW DFT in our DFT code, in r²SCAN, PBEsol and LAK (the meta-GGA of Lebeda, Aschebrock and Kümmel), all on one structure. The junction's potential comes from a slab of 353 atoms, with about 15 Å or more of each crystal, k-points that span 38 Å or more, a Gaussian smearing of 0.1 eV and no search for lower electronic states. Each crystal's potential comes from a bulk run of its own. The plane waves fade out smoothly around 540 eV in r²SCAN, 510 eV in PBEsol and 570 eV in LAK. The conductance per area, G, is averaged over the electrons' energies at 300 K, with the atoms at rest, and is summed over 52 inequivalent k-points in r²SCAN, on a fixed mesh of 10×10. With G₁ and G₂ the perfect crystals' ballistic conductances, the specific resistance is 1/G − (1/G₁ + 1/G₂)/2, a formula that takes the arriving electrons' directions to be randomised. 1 fΩ m² is 10⁻¹⁵ Ω m². The junction is one boundary of the periodic cell, cut midway to the next on each side, and not relaxed again. The program's second, refined self-consistent run was left out.", "structure_found_by": "The clean boundary is the lowest that r²SCAN relaxed after a search on learned potentials. The learned potential PET-MAD relaxed one O atom in each of 190 of the boundary's holes, which gave 164 unlike sites that lie within 4 Å of its plane and beside a disturbed atom. This series takes that potential's three lowest, and others spread evenly over its ranks. This one was number 20 from the lowest, and r²SCAN relaxed it, with no annealing. The guests repeat with the cell.", "tests": "For three lone O and C atoms at such boundaries in Ru and Cu, finer meshes at the boundary changed the segregation energy by at most 0.025 eV (2.5%). A finer sum over k-points, with 15 Å of each crystal in place of 11, changed the added resistance by at most 3% of itself. Thicker grains weren't tested with a guest. Without one, grains about 1.7 times as thick changed the resistance by 7% in MoSi2, by 4% in Cu and by under 2% in seven other conductors. On 15 ordered grain boundaries in 11 conductors, 25 Å of each crystal in the slab changed the resistance by at most 0.5%. As a second code, SIESTA with TBtrans repeated 21 of our smaller general boundaries and faults in PBEsol, on the same structures and by the same formula. Of those, 9 had guests, and all were drawn at random. Our DFT code's whole resistance differed from SIESTA's by a median 0.9%, and by at most 19%.", "lab_check": "We found no usable measurement of what a known amount of an impurity adds to a boundary's resistance. On elemental metals' clean boundaries this method missed its lab check, as in earlier studies, since real polycrystals resisted up to several times as much. These energies haven't been compared with measurements.", "geometry": {"chosen": "At random, from the boundaries with unlike planes on the two sides that fit a small periodic cell, are turned by over 15° and lie over 10° from a symmetric one, leaving out those near Σ3 to Σ11. It stands for a general boundary, but isn't a draw from a real film's.", "lower grain": {"plane": "(3 -4 0)", "along_x": "[4 3 1]"}, "upper grain": {"plane": "(2 -11 10)", "along_x": "[5 0 -1]"}, "disorientation_deg": 52.2, "that_smallest_equivalent_rotation's_axis_from_the_boundary's_normal_deg": 90, "sigma": 75, "largest_strain_of_either_grain_in_the_plane_percent": 0.0, "r²SCAN_lattice_constants_A": [3.801, 3.801, 3.801]}, "doubts": ["Some of these results are doubtful; see the notes after them."], "guests_per_nm2": 0.92, "segregation_energy_eV": {"r²SCAN": -1.26, "PBEsol": -1.51, "RPBE": -1.25}, "resistance": {"r²SCAN": {"specific_resistance_fOhm_m2": 0.42, "conductance_per_fOhm_m2": 1.178, "perfect_crystal's_ballistic_conductance_per_fOhm_m2": {"lower grain": 2.34, "upper grain": 2.32}, "percent_of_channels_reflected": {"lower grain": 49.7, "upper grain": 49.2}, "percent_that_must_reflect_for_want_of_a_channel_at_the_same_wavevector_of_this_cell": {"lower grain": 3.0, "upper grain": 2.0}, "change_in_the_resistance_on_every_other_k_point_percent": 0.8}, "PBEsol": {"specific_resistance_fOhm_m2": 0.425, "conductance_per_fOhm_m2": 1.166, "perfect_crystal's_ballistic_conductance_per_fOhm_m2": {"lower grain": 2.33, "upper grain": 2.3}, "percent_of_channels_reflected": {"lower grain": 49.9, "upper grain": 49.3}, "percent_that_must_reflect_for_want_of_a_channel_at_the_same_wavevector_of_this_cell": {"lower grain": 3.0, "upper grain": 2.0}, "change_in_the_resistance_on_every_other_k_point_percent": 0.7}, "LAK": {"specific_resistance_fOhm_m2": 0.412, "conductance_per_fOhm_m2": 1.192, "perfect_crystal's_ballistic_conductance_per_fOhm_m2": {"lower grain": 2.35, "upper grain": 2.33}, "percent_of_channels_reflected": {"lower grain": 49.3, "upper grain": 48.9}, "percent_that_must_reflect_for_want_of_a_channel_at_the_same_wavevector_of_this_cell": {"lower grain": 3.0, "upper grain": 2.0}, "change_in_the_resistance_on_every_other_k_point_percent": 0.4}}, "its_range_across_methods_as_percent_of_their_mean": 3.2, "resistivity_that_one_such_boundary_across_a_line_every_10_nm_would_add_uOhm_cm": {"r²SCAN": 4.2, "PBEsol": 4.25, "LAK": 4.12}, "the_clean_boundary": {"r²SCAN_energy_J_m2": 1.53, "specific_resistance_fOhm_m2": {"r²SCAN": 0.414, "PBEsol": 0.423, "LAK": 0.403}}, "added_resistance": {"fOhm_m2": {"r²SCAN": 0.006, "PBEsol": 0.002, "LAK": 0.009}, "as_percent_of_the_clean": {"r²SCAN": 1.4, "PBEsol": 0.4, "LAK": 2.3}, "agreement": "It's within our margin of 1.5% in some of the methods.", "fOhm_m2_on_every_other_k_point": {"r²SCAN": 0.008, "PBEsol": 0.003, "LAK": 0.011}}, "the_boundary": {"about": "In r²SCAN, against the perfect crystal with as many atoms. An atom is disturbed if its dozen or so nearest neighbours lie, as a root mean square, over 0.27 Å from their places on either side. Those counts, the distances and the holes are of the host's atoms alone. A guest's neighbours reach to 1.25 times its shortest bond to another element, allowing for the atoms' sizes.", "guests": [{"height_over_the_boundary's_plane_A": -1.0, "neighbours_A": [["Rh", 2.0], ["Rh", 2.07], ["Rh", 2.14], ["Rh", 2.14]], "Voronoi_volume_A3": 12.0, "Bader_charge_e": -0.87}], "the_guest_in_the_bulk": {"sort": "an added atom", "neighbours_A": [["Rh", 1.91], ["Rh", 1.91], ["Rh", 1.91], ["Rh", 1.91]], "Voronoi_volume_A3": 10.2, "Bader_charge_e": -0.87}, "farthest_that_a_host_atom_moved_A": 1.36, "with_the_guests": {"repeat's_area_A2": 108.3, "excess_volume_A3_per_A2": 0.34, "disturbed_atoms_per_nm2": 36.0, "thickness_of_their_layer_A": 6.4, "change_in_pairs_within_3.24_A_per_nm2": {"Rh–Rh": -24.0}, "shortest_distances_A": {"Rh–Rh": {"here": 2.46, "in_the_bulk": 2.69}}, "roomiest_hole's_distance_to_its_atoms_A": {"here": 2.19, "in_the_bulk": 1.9}}, "clean": {"repeat's_area_A2": 108.3, "excess_volume_A3_per_A2": 0.29, "disturbed_atoms_per_nm2": 36.0, "thickness_of_their_layer_A": 7.5, "change_in_pairs_within_3.24_A_per_nm2": {"Rh–Rh": -22.2}, "shortest_distances_A": {"Rh–Rh": {"here": 2.46, "in_the_bulk": 2.69}}, "roomiest_hole's_distance_to_its_atoms_A": {"here": 2.19, "in_the_bulk": 1.9}}}, "structure": {"repeat_in_the_plane_A": [[9.6897, 0.0, 0.0], [2.2361, 11.1804, 0.0]], "lower_crystal": {"fills_the_heights_below_A": 0.0, "vectors_A": [[0.7454, 3.7268, 0.0], [-8.9443, 3.7268, 0.0], [-2.6088, 0.5218, 0.3801]], "atoms_A": [["Rh", 6.895, 3.466, -0.19]]}, "atoms_between_A": [["Rh", 5.024, 7.71, 0.182], ["Rh", 3.544, 0.262, 0.195], ["Rh", 4.292, 3.987, 0.196], ["Rh", 2.422, 8.235, 0.57], ["Rh", 1.681, 4.506, 0.575], ["Rh", 0.936, 0.784, 0.576], ["Rh", 9.499, 8.755, 0.934], ["Rh", 8.011, 1.306, 0.94], ["Rh", 8.761, 5.034, 0.961], ["Rh", 6.888, 9.277, 1.329], ["Rh", 5.412, 1.83, 1.336], ["Rh", 6.15, 5.553, 1.338], ["Rh", 3.54, 6.065, 1.703], ["Rh", 2.808, 2.351, 1.713], ["Rh", 4.286, 9.805, 1.713], ["Rh", 11.367, 10.325, 2.082], ["Rh", 9.871, 2.869, 2.086], ["Rh", 10.621, 6.594, 2.088], ["Rh", 8.748, 10.843, 2.45], ["Rh", 8.009, 7.122, 2.463], ["Rh", 7.271, 3.393, 2.484], ["Rh", 3.912, 0.195, 2.844], ["Rh", 5.393, 7.635, 2.844], ["Rh", 4.668, 3.918, 2.885], ["Rh", 2.796, 8.166, 3.223], ["Rh", 2.042, 4.422, 3.226], ["Rh", 1.304, 0.719, 3.235], ["Rh", 8.367, 1.232, 3.579], ["Rh", 9.865, 8.679, 3.579], ["Rh", 9.125, 4.956, 3.617], ["Rh", 7.236, 9.209, 3.983], ["Rh", 6.528, 5.49, 4.009], ["Rh", 5.789, 1.763, 4.018], ["Rh", 3.159, 2.283, 4.352], ["Rh", 3.896, 5.994, 4.354], ["Rh", 4.65, 9.758, 4.357], ["Rh", 1.31, 6.507, 4.73], ["Rh", 2.058, 10.239, 4.733], ["Rh", 10.225, 2.783, 4.759], ["Rh", 9.099, 10.734, 5.067], ["Rh", 8.384, 7.061, 5.105], ["Rh", 7.649, 3.335, 5.214], ["Rh", 4.302, 0.15, 5.51], ["Rh", 5.765, 7.564, 5.519], ["Rh", 5.076, 3.848, 5.534], ["Rh", 3.192, 8.083, 5.855], ["Rh", 2.333, 4.328, 5.929], ["Rh", 1.705, 0.692, 5.962], ["Rh", 8.751, 1.051, 6.153], ["Rh", 10.298, 8.574, 6.208], ["Rh", 9.476, 4.919, 6.291], ["Rh", 7.63, 9.112, 6.668], ["Rh", 6.905, 5.535, 6.684], ["Rh", 6.229, 1.67, 6.751], ["Rh", 5.099, 9.637, 6.927], ["Rh", 3.57, 2.298, 6.987], ["Rh", 4.245, 5.882, 7.02], ["Rh", 0.565, 2.703, 7.384], ["Rh", 1.722, 6.454, 7.389], ["Rh", 2.523, 10.245, 7.518], ["Rh", 9.552, 10.509, 7.615], ["O", 4.657, 4.024, 7.63], ["Rh", 8.834, 6.968, 7.714], ["Rh", 4.482, 0.147, 8.117], ["Rh", 7.897, 3.861, 8.273], ["Rh", 3.723, 7.936, 8.397], ["Rh", 6.314, 7.615, 8.45], ["Rh", 8.224, 1.38, 8.621], ["Rh", 10.787, 8.507, 8.812], ["Rh", 1.826, 4.437, 8.883], ["Rh", 2.218, 1.727, 9.054], ["Rh", 5.583, 4.986, 9.214], ["Rh", 4.65, 10.272, 9.296], ["Rh", 5.881, 2.282, 9.439], ["Rh", 8.483, 10.883, 9.832], ["Rh", 9.231, 5.549, 9.842], ["Rh", 8.577, 8.268, 9.861], ["Rh", 9.706, 2.921, 10.024], ["Rh", 0.27, 0.226, 10.148], ["Rh", 3.31, 6.139, 10.311], ["Rh", 3.681, 3.462, 10.483], ["Rh", 2.899, 8.83, 10.553], ["Rh", 4.03, 0.777, 10.697], ["Rh", 6.518, 9.293, 10.818], ["Rh", 6.911, 6.63, 10.848], ["Rh", 7.366, 3.998, 10.943], ["Rh", 7.768, 1.351, 11.2], ["Rh", 10.328, 9.839, 11.31], ["Rh", 10.676, 7.227, 11.341], ["Rh", 1.427, 4.599, 11.489], ["Rh", 1.813, 1.889, 11.679], ["Rh", 4.382, 10.43, 11.916], ["Rh", 5.113, 5.105, 11.972], ["Rh", 4.741, 7.753, 11.979], ["Rh", 5.506, 2.449, 12.143], ["Rh", 8.122, 10.949, 12.382], ["Rh", 8.453, 8.3, 12.48], ["Rh", 8.837, 5.652, 12.497], ["Rh", 9.236, 3.001, 12.658], ["Rh", 9.575, 0.33, 12.831], ["Rh", 2.867, 6.208, 13.024], ["Rh", 2.516, 8.857, 13.069], ["Rh", 3.255, 3.535, 13.155], ["Rh", 3.646, 0.885, 13.357], ["Rh", 6.25, 9.401, 13.498], ["Rh", 6.615, 6.738, 13.566], ["Rh", 6.977, 4.09, 13.648], ["Rh", 7.357, 1.425, 13.838], ["Rh", 9.964, 9.935, 14.007], ["Rh", 10.329, 7.288, 14.083], ["Rh", 1.009, 4.636, 14.164], ["Rh", 1.393, 1.967, 14.327], ["Rh", 4.009, 10.497, 14.536], ["Rh", 4.751, 5.177, 14.635], ["Rh", 4.388, 7.833, 14.636], ["Rh", 5.135, 2.528, 14.833], ["Rh", 7.739, 11.045, 15.019], ["Rh", 8.102, 8.387, 15.131]], "upper_crystal": {"fills_the_heights_above_A": 15.16, "vectors_A": [[9.6897, 0.0, 0.0], [2.2361, 11.1804, 0.0], [0.3727, -2.6585, 0.1267]], "atoms_A": [["Rh", 8.48, 5.725, 15.224]]}}, "notes_on_the_results": {"doubts": ["The host has changed its form, which the added resistance includes. With the guests taken out again, r²SCAN relaxes it to 0.35 eV a repeat above the clean form, where it has 0.426 fΩ m² against the clean form's 0.414."]}, "run_times": ["relaxations of the guest in the boundary's holes, on the learned potential PET-MAD (236 atoms): 959 s on 32 vCPUs (AMD EPYC).", "r²SCAN relaxation of the boundary with its guest, in our DFT code (236 atoms): 374 s on 32 vCPUs (Intel Xeon).", "r²SCAN single points of the grains' perfect crystals, in our DFT code, 2 runs (1 atoms): 9 to 11 s each on one H200.", "r²SCAN relaxation of the clean boundary, in our DFT code (234 atoms): 13 s on one H200.", "relaxations of the guest in the perfect crystal's holes, on the learned potential PET-MAD (145 atoms): 76 s on 32 vCPUs (AMD EPYC).", "r²SCAN relaxation of the guest in the perfect crystal, in our DFT code, 3 runs (144 to 145 atoms): 12 to 27 s each on one H200.", "r²SCAN single point of the perfect supercell, in our DFT code, 2 runs (144 atoms): 12 to 71 s each on one H200.", "r²SCAN single point of the guest in the perfect crystal, in our DFT code (145 atoms): 108 s on one H200.", "PBEsol relaxation of the bulk, in our DFT code (1 atoms): 6 s on 16 vCPUs (AMD EPYC).", "PBEsol single point of the guest in the perfect crystal, in our DFT code (145 atoms): 65 s on one H200.", "PBEsol single point of the perfect supercell, in our DFT code (144 atoms): 40 s on one H200.", "RPBE relaxation of the bulk, in our DFT code (1 atoms): 6 s on 16 vCPUs (AMD EPYC).", "RPBE single point of the guest in the perfect crystal, in our DFT code (145 atoms): 72 s on one H200.", "RPBE single point of the perfect supercell, in our DFT code (144 atoms): 49 s on one H200.", "r²SCAN single point of the bicrystal with its guests, in our DFT code (236 atoms): 97 s on one H100.", "PBEsol single point of the bicrystal with its guests, in our DFT code (236 atoms): 62 s on one H100.", "PBEsol single points of the grains' perfect crystals, in our DFT code (1 atoms): 9 s on one H200.", "RPBE single point of the bicrystal with its guests, in our DFT code (236 atoms): 53 s on one H100.", "RPBE single points of the grains' perfect crystals, in our DFT code (1 atoms): 26 s on one H200.", "r²SCAN single point of the bicrystal, in our DFT code (234 atoms): 86 s on one H200.", "PBEsol single point of the bicrystal, in our DFT code (234 atoms): 45 s on one H200.", "RPBE single point of the bicrystal, in our DFT code (234 atoms): 47 s on one H200.", "r²SCAN transmission in our DFT code, 2 runs (352 to 353 atoms): 363 to 365 s each on one H100.", "PBEsol transmission in our DFT code (353 atoms): 396 s on one H100.", "LAK transmission in our DFT code (353 atoms): 440 s on one H100.", "r²SCAN transmission in our DFT code (352 atoms): 348 s on one H200.", "PBEsol transmission in our DFT code (352 atoms): 301 s on one H200.", "LAK transmission in our DFT code (352 atoms): 393 s on one H200.", "r²SCAN relaxation of the boundary with its guests taken out again, in our DFT code (234 atoms): 28 s on one H100."]}